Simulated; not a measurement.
{"formula": "Na2SnTeS4", "space_group": "I-4", "property": "refractive index and optical absorption", "method": {"name": "r²SCAN+rVV10 by independent particles, moved to HSE06's gap, without excitons, local fields, phonons or spin–orbit coupling", "program": "dft", "known_error": "In our tests on 54 crystals with direct gaps over 1.2 eV, it missed the refractive index measured below the gap by 3% on average, while Abbe numbers were about a quarter too high, and absorption near the edge was often only half the measured."}, "notes": ["Local fields, which are strong in a molecule or a molecular ion, would lower the index most along its bonds, and can halve the birefringence. If p, d or f levels of Te form a band edge, spin–orbit coupling mixes them, which can brighten a weak or forbidden transition, though not one that parity forbids.", "The onsets share the error of HSE06's gap. In our tests on 150 semiconductors to which it gave 1 to 4 eV, HSE06 missed the measured gap by 0.3 eV on average, and was up to about 1 eV too narrow in ionic ones.", "Coordinates of k are in the reciprocal axes of the conventional cell.", "The remaining notes are on the crystal's structure and ground state.", "The gap in r²SCAN+rVV10 is typically 20 to 30% too narrow, by our tests."], "values": {"refractive_index_at_long_wavelengths": 2.58, "electronic_permittivity": 6.68, "refractive_index_at_589_nm": 2.87, "refractive_index_at_589_nm_by_polarisation": {"across c": 3.08, "along c": 2.39}, "birefringence_at_long_wavelengths": 0.512, "birefringence_at_589_nm": 0.697, "abbe_number": null, "onset_of_direct_absorption_at_1_per_μm_eV": 2.66, "onset_above_band_gap_eV": 0.06, "onset_of_direct_absorption_at_10_per_μm_eV": 2.77, "direct_absorption_at_589_nm_per_μm": 0, "efficiency_of_an_ideal_solar_cell_0.5_μm_thick_by_direct_absorption_percent": 9.2}, "structure": {"cell": {"a": 7.439, "c": 7}, "sites": [["Na", "2a", 0, 0, 0], ["Na", "2c", 0, 0.5, 0.25], ["Sn", "2b", 0, 0, 0.5], ["Te", "2d", 0, 0.5, 0.75], ["S", "8g", 0.1759, 0.1844, 0.7148]], "relaxed_in": "r²SCAN+rVV10", "starting_structure": "a calculated one from the Alexandria database"}, "ground_state": {"method": "r²SCAN+rVV10", "program": "dft", "energy_above_hull_meV_per_atom": 77, "magnetic_order": "none"}, "notes_on_the_results": {"notes": ["Every transition is moved up by 0.59 eV, which makes the least direct gap 2.66 eV, as in HSE06. The band gap in HSE06 is 2.60 eV, and without phonons nothing is absorbed between the two.", "The transition across r²SCAN+rVV10's least direct gap, at the zone-boundary point k = (0.5, 0.5, 0.5), is weak: its Kane energy 2|p|²/m is 0.49 eV, as a mean over polarisations (0.73 across c and 0.00 along c). The first transition at that point whose mean Kane energy is 1 eV or more lies 0.53 eV higher.", "The polarisations' onsets lie close together: their spread, from where one reaches 1 per μm to where all do, is 0.01 eV.", "Up to 10 eV, the mean ε₂, smoothed by 0.1 eV, has peaks of 11 at 3.9 eV, 11 at 4.5 eV, 6.4 at 5.4 eV and 6.8 at 6.9 eV.", "The mean index rises by 0.3516 from 656 to 486 nm, for an Abbe number of 5.3, which doesn't count, since the crystal absorbs at or near those wavelengths.", "Sunlight (AM1.5G) offers 5.0 mA/cm² above the band gap of 2.60 eV, of which a film 500 nm thick on a mirror, with no reflection at its front, absorbs 4.4 by direct transitions. With only the radiative loss of a perfect absorber with that gap, a film's efficiency would be 9.2%."]}, "run_times": {"this_property": ["HSE06 single point with band energies (8 atoms, 45 k-points, bands at 7 k-points): 15 s on 16 vCPUs (Intel Xeon).", "r²SCAN+rVV10 single point with independent-particle optics (8 atoms, 96 k-points, 48-point k-mesh for the optics, 73 bands, k·p interpolation between the k-points): 37 s on 4 vCPUs (Intel Xeon).", "r²SCAN+rVV10 single point with independent-particle optics (8 atoms, 96 k-points, 1 k-point for the optics, 15 empty bands): 28 s on 4 vCPUs (Intel Xeon).", "Together these used 8.3 vCPU-minutes."]}}